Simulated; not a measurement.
{"material": "amorphous Nb₀.₇Al₀.₃O₂.₂ on 4H-SiC", "family": "amorphous insulators on GaN and silicon carbide", "design": {"channel": "4H-SiC", "host": "Nb", "guest": "Al", "share": 0.3, "nitrogen": 0}, "what": "one periodic stack of amorphous Nb₀.₇Al₀.₃O₂.₂ and 4H-SiC(0001), with two interfaces", "formula": "Al9Nb21C120H24O78Si120", "method": "Quenched from the melt with the learned potential PET-MAD, and partly relaxed in r²SCAN with the channel's inner planes held. The barriers use this stack's line-up, HSE06 edges for the channel, and dielectric-dependent PBE0 edges for the vibrating glass. The channel is two mirrored halves, whose backs are capped with hydrogen and face each other across a gap.", "check_against_measurements": {"summary": "Barriers for holes were compared with 18 photoemission values from three groups, mostly of simple oxides on GaN. A change of insulator within one group's values was 0.63 eV off, against 1.03 eV for predicting no change, but among the metal oxides alone it was hardly better than predicting no change. Barriers for electrons failed the same check (1.6 eV off, no better than no change), and oxynitrides, the interface's own dipole and the other properties are unchecked.", "properties": {"barrier for holes": {"bar": "missed, with an error in a change of 0.63 eV, where 0.5 was allowed and predicting no change gives 1.03", "least_change_taken_as_resolved": "0.65 eV"}}, "failed": {"barrier for electrons": "an error in a change of 1.63 eV, against a bar of 0.50 and 1.60 for predicting no change"}}, "known_limit": "Against 12 measured cases on GaN and SiC, ten of this method's conduction edges were within about 0.8 eV, as often high as low. MgO's was about 3 eV too low, and that of an oxide of Al and Ti 1.5 eV too high. So a change in the barrier for electrons between insulators was no better than predicting none.", "caveats": ["By our own rule, a cell is partly crystallised if its cations' strongest Bragg peak is over half a perfect crystal's. Glassy ones have 0.15 to 0.4 of it, and some lie between.", "The hybrid's gaps of these glasses can miss those of real films by about 2 eV either way. Silica's is 9.9 eV against a measured 8.9 (Afanas'ev and Stesmans, 2000), and MgO's barriers on GaN are 2.3 eV for holes and 0.1 for electrons, against a measured 1.2 and 2.8 (Supardan and colleagues, 2019)."], "quench_ps": 13.8, "partly_crystallised": false, "strongest_bragg_peak_of_the_cations": 0.291, "barriers_ev": {"electrons": 0.236, "holes": 2.425}, "r2scan_gap_at_one_k_point_ev": 1.832, "largest_force_left_ev_angstrom": 0.033, "structure_from_learned_potential": {"lattice_angstrom": [[9.228, 5.328, 0.0], [-9.228, 5.328, 0.0], [0.0, 0.0, 49.826]], "sites_fractional": [["Si", 0.9992, 0.5026, 0.5507], ["Si", 0.167, 0.8382, 0.551], ["Si", 0.0009, 0.0024, 0.5496], ["Si", 0.1648, 0.3368, 0.5499], ["Si", 0.3327, 0.6695, 0.5491], ["Si", 0.3311, 0.168, 0.5482], ["Si", 0.5019, 0.5037, 0.5513], ["Si", 0.6649, 0.8343, 0.5494], ["Si", 0.4985, 0.0002, 0.5498], ["Si", 0.6622, 0.3287, 0.5523], ["Si", 0.8361, 0.668, 0.5513], ["Si", 0.8347, 0.1669, 0.5499], ["C", 0.1659, 0.6698, 0.538], ["C", 0.332, 0.0008, 0.5368], ["C", 0.1648, 0.1702, 0.5369], ["C", 0.3343, 0.502, 0.5379], ["C", 0.4988, 0.8339, 0.5369], ["C", 0.5005, 0.3367, 0.5383], ["C", 0.6688, 0.6679, 0.5383], ["C", 0.8328, 0.9994, 0.5374], ["C", 0.6673, 0.167, 0.5378], ["C", 0.8304, 0.4985, 0.5389], ["C", 0.9998, 0.8347, 0.5377], ["C", 0.9992, 0.3367, 0.5374], ["Si", 0.1665, 0.6674, 0.4997], ["Si", 0.3328, 0.9996, 0.4993], ["Si", 0.1661, 0.1673, 0.4992], ["Si", 0.3337, 0.5001, 0.4996], ["Si", 0.4997, 0.8335, 0.4992], ["Si", 0.5006, 0.3345, 0.4999], ["Si", 0.6673, 0.6666, 0.4999], ["Si", 0.8331, 0.9997, 0.4995], ["Si", 0.667, 0.1671, 0.4999], ["Si", 0.8324, 0.4992, 0.5003], ["Si", 0.9999, 0.8334, 0.4997], ["Si", 0.9996, 0.3341, 0.4996], ["C", 0.1667, 0.5, 0.4869], ["C", 0.3333, 0.8333, 0.4869], ["C", 0.1667, 1.0, 0.4869], ["C", 0.3333, 0.3333, 0.4869], ["C", 0.5, 0.6667, 0.4869], ["C", 0.5, 0.1667, 0.4869], ["C", 0.6667, 0.5, 0.4869], ["C", 0.8333, 0.8333, 0.4869], ["C", 0.6667, 1.0, 0.4869], ["C", 0.8333, 0.3333, 0.4869], ["C", 0.0, 0.6667, 0.4869], ["C", 0.0, 0.1667, 0.4869], ["Si", 0.1667, 0.5, 0.4489], ["Si", 0.3333, 0.8333, 0.4489], ["Si", 0.1667, 1.0, 0.4489], ["Si", 0.3333, 0.3333, 0.4489], ["Si", 0.5, 0.6667, 0.4489], ["Si", 0.5, 0.1667, 0.4489], ["Si", 0.6667, 0.5, 0.4489], ["Si", 0.8333, 0.8333, 0.4489], ["Si", 0.6667, 1.0, 0.4489], ["Si", 0.8333, 0.3333, 0.4489], ["Si", 0.0, 0.6667, 0.4489], ["Si", 0.0, 0.1667, 0.4489], ["C", 0.1667, 0.6667, 0.4363], ["C", 0.3333, 0.0, 0.4363], ["C", 0.1667, 0.1667, 0.4363], ["C", 0.3333, 0.5, 0.4363], ["C", 0.5, 0.8333, 0.4363], ["C", 0.5, 0.3333, 0.4363], ["C", 0.6667, 0.6667, 0.4363], ["C", 0.8333, 0.0, 0.4363], ["C", 0.6667, 0.1667, 0.4363], ["C", 0.8333, 0.5, 0.4363], ["C", 0.0, 0.8333, 0.4363], ["C", 0.0, 0.3333, 0.4363], ["Si", 0.1667, 0.6667, 0.3984], ["Si", 0.3333, 0.0, 0.3984], ["Si", 0.1667, 0.1667, 0.3984], ["Si", 0.3333, 0.5, 0.3984], ["Si", 0.5, 0.8333, 0.3984], ["Si", 0.5, 0.3333, 0.3984], ["Si", 0.6667, 0.6667, 0.3984], ["Si", 0.8333, 0.0, 0.3984], ["Si", 0.6667, 0.1667, 0.3984], ["Si", 0.8333, 0.5, 0.3984], ["Si", 0.0, 0.8333, 0.3984], ["Si", 0.0, 0.3333, 0.3984], ["C", 1.0, 0.5, 0.3859], ["C", 0.1667, 0.8333, 0.3859], ["C", 0.0, 0.0, 0.3859], ["C", 0.1667, 0.3333, 0.3859], ["C", 0.3333, 0.6667, 0.3859], ["C", 0.3333, 0.1667, 0.3859], ["C", 0.5, 0.5, 0.3859], ["C", 0.6667, 0.8333, 0.3859], ["C", 0.5, 1.0, 0.3859], ["C", 0.6667, 0.3333, 0.3859], ["C", 0.8333, 0.6667, 0.3859], ["C", 0.8333, 0.1667, 0.3859], ["Si", 1.0, 0.5, 0.3479], ["Si", 0.1667, 0.8333, 0.3479], ["Si", 0.0, 0.0, 0.3479], ["Si", 0.1667, 0.3333, 0.3479], ["Si", 0.3333, 0.6667, 0.3479], ["Si", 0.3333, 0.1667, 0.3479], ["Si", 0.5, 0.5, 0.3479], ["Si", 0.6667, 0.8333, 0.3479], ["Si", 0.5, 1.0, 0.3479], ["Si", 0.6667, 0.3333, 0.3479], ["Si", 0.8333, 0.6667, 0.3479], ["Si", 0.8333, 0.1667, 0.3479], ["C", 0.1667, 0.6667, 0.3352], ["C", 0.3333, 0.0, 0.3352], ["C", 0.1667, 0.1667, 0.3352], ["C", 0.3333, 0.5, 0.3352], ["C", 0.5, 0.8333, 0.3352], ["C", 0.5, 0.3333, 0.3352], ["C", 0.6667, 0.6667, 0.3352], ["C", 0.8333, 0.0, 0.3352], ["C", 0.6667, 0.1667, 0.3352], ["C", 0.8333, 0.5, 0.3352], ["C", 0.0, 0.8333, 0.3352], ["C", 0.0, 0.3333, 0.3352], ["H", 0.1667, 0.6667, 0.3137], ["H", 0.3333, 0.0, 0.3137], ["H", 0.1667, 0.1667, 0.3137], ["H", 0.3333, 0.5, 0.3137], ["H", 0.5, 0.8333, 0.3137], ["H", 0.5, 0.3333, 0.3137], ["H", 0.6667, 0.6667, 0.3137], ["H", 0.8333, 0.0, 0.3137], ["H", 0.6667, 0.1667, 0.3137], ["H", 0.8333, 0.5, 0.3137], ["H", 0.0, 0.8333, 0.3137], ["H", 0.0, 0.3333, 0.3137], ["Si", 0.9978, 0.4998, 0.9993], ["Si", 0.1673, 0.836, 0.0017], ["Si", 0.0088, 0.0063, 1.0], ["Si", 0.1705, 0.3323, 0.9993], ["Si", 0.3298, 0.6679, 0.0011], ["Si", 0.3383, 0.1706, 0.0029], ["Si", 0.4992, 0.5132, 0.997], ["Si", 0.6669, 0.8411, 0.998], ["Si", 0.5012, 0.0053, 0.0009], ["Si", 0.6681, 0.3397, 0.0009], ["Si", 0.8374, 0.675, 0.0002], ["Si", 0.8339, 0.171, 0.9987], ["C", 0.1634, 0.6666, 0.0129], ["C", 0.3354, 0.0024, 0.0138], ["C", 0.171, 0.1699, 0.0137], ["C", 0.3323, 0.5017, 0.0124], ["C", 0.4999, 0.8369, 0.0125], ["C", 0.5029, 0.3437, 0.0119], ["C", 0.6677, 0.6737, 0.0111], ["C", 0.8369, 0.0049, 0.0108], ["C", 0.6691, 0.1718, 0.0131], ["C", 0.834, 0.505, 0.0126], ["C", 0.0021, 0.8385, 0.0137], ["C", 0.0024, 0.334, 0.0115], ["Si", 0.1656, 0.666, 0.0506], ["Si", 0.3337, 0.0001, 0.0512], ["Si", 0.167, 0.1671, 0.051], ["Si", 0.3332, 0.4998, 0.0502], ["Si", 0.5003, 0.8339, 0.0504], ["Si", 0.5009, 0.3364, 0.0503], ["Si", 0.6664, 0.6678, 0.0497], ["Si", 0.8338, 0.0007, 0.0497], ["Si", 0.6675, 0.1676, 0.0507], ["Si", 0.8335, 0.5009, 0.0505], ["Si", 0.0, 0.8342, 0.0509], ["Si", 0.0005, 0.3332, 0.0499], ["C", 0.1667, 0.5, 0.0631], ["C", 0.3333, 0.8333, 0.0631], ["C", 0.1667, 1.0, 0.0631], ["C", 0.3333, 0.3333, 0.0631], ["C", 0.5, 0.6667, 0.0631], ["C", 0.5, 0.1667, 0.0631], ["C", 0.6667, 0.5, 0.0631], ["C", 0.8333, 0.8333, 0.0631], ["C", 0.6667, 1.0, 0.0631], ["C", 0.8333, 0.3333, 0.0631], ["C", 0.0, 0.6667, 0.0631], ["C", 0.0, 0.1667, 0.0631], ["Si", 0.1667, 0.5, 0.1011], ["Si", 0.3333, 0.8333, 0.1011], ["Si", 0.1667, 1.0, 0.1011], ["Si", 0.3333, 0.3333, 0.1011], ["Si", 0.5, 0.6667, 0.1011], ["Si", 0.5, 0.1667, 0.1011], ["Si", 0.6667, 0.5, 0.1011], ["Si", 0.8333, 0.8333, 0.1011], ["Si", 0.6667, 1.0, 0.1011], ["Si", 0.8333, 0.3333, 0.1011], ["Si", 0.0, 0.6667, 0.1011], ["Si", 0.0, 0.1667, 0.1011], ["C", 0.1667, 0.6667, 0.1137], ["C", 0.3333, 0.0, 0.1137], ["C", 0.1667, 0.1667, 0.1137], ["C", 0.3333, 0.5, 0.1137], ["C", 0.5, 0.8333, 0.1137], ["C", 0.5, 0.3333, 0.1137], ["C", 0.6667, 0.6667, 0.1137], ["C", 0.8333, 0.0, 0.1137], ["C", 0.6667, 0.1667, 0.1137], ["C", 0.8333, 0.5, 0.1137], ["C", 0.0, 0.8333, 0.1137], ["C", 0.0, 0.3333, 0.1137], ["Si", 0.1667, 0.6667, 0.1516], ["Si", 0.3333, 0.0, 0.1516], ["Si", 0.1667, 0.1667, 0.1516], ["Si", 0.3333, 0.5, 0.1516], ["Si", 0.5, 0.8333, 0.1516], ["Si", 0.5, 0.3333, 0.1516], ["Si", 0.6667, 0.6667, 0.1516], ["Si", 0.8333, 0.0, 0.1516], ["Si", 0.6667, 0.1667, 0.1516], ["Si", 0.8333, 0.5, 0.1516], ["Si", 0.0, 0.8333, 0.1516], ["Si", 0.0, 0.3333, 0.1516], ["C", 1.0, 0.5, 0.1641], ["C", 0.1667, 0.8333, 0.1641], ["C", 0.0, 0.0, 0.1641], ["C", 0.1667, 0.3333, 0.1641], ["C", 0.3333, 0.6667, 0.1641], ["C", 0.3333, 0.1667, 0.1641], ["C", 0.5, 0.5, 0.1641], ["C", 0.6667, 0.8333, 0.1641], ["C", 0.5, 1.0, 0.1641], ["C", 0.6667, 0.3333, 0.1641], ["C", 0.8333, 0.6667, 0.1641], ["C", 0.8333, 0.1667, 0.1641], ["Si", 1.0, 0.5, 0.2021], ["Si", 0.1667, 0.8333, 0.2021], ["Si", 0.0, 0.0, 0.2021], ["Si", 0.1667, 0.3333, 0.2021], ["Si", 0.3333, 0.6667, 0.2021], ["Si", 0.3333, 0.1667, 0.2021], ["Si", 0.5, 0.5, 0.2021], ["Si", 0.6667, 0.8333, 0.2021], ["Si", 0.5, 1.0, 0.2021], ["Si", 0.6667, 0.3333, 0.2021], ["Si", 0.8333, 0.6667, 0.2021], ["Si", 0.8333, 0.1667, 0.2021], ["C", 0.1667, 0.6667, 0.2148], ["C", 0.3333, 0.0, 0.2148], ["C", 0.1667, 0.1667, 0.2148], ["C", 0.3333, 0.5, 0.2148], ["C", 0.5, 0.8333, 0.2148], ["C", 0.5, 0.3333, 0.2148], ["C", 0.6667, 0.6667, 0.2148], ["C", 0.8333, 0.0, 0.2148], ["C", 0.6667, 0.1667, 0.2148], ["C", 0.8333, 0.5, 0.2148], ["C", 0.0, 0.8333, 0.2148], ["C", 0.0, 0.3333, 0.2148], ["H", 0.1667, 0.6667, 0.2363], ["H", 0.3333, 0.0, 0.2363], ["H", 0.1667, 0.1667, 0.2363], ["H", 0.3333, 0.5, 0.2363], ["H", 0.5, 0.8333, 0.2363], ["H", 0.5, 0.3333, 0.2363], ["H", 0.6667, 0.6667, 0.2363], ["H", 0.8333, 0.0, 0.2363], ["H", 0.6667, 0.1667, 0.2363], ["H", 0.8333, 0.5, 0.2363], ["H", 0.0, 0.8333, 0.2363], ["H", 0.0, 0.3333, 0.2363], ["O", 0.7502, 0.0121, 0.9113], ["O", 0.1505, 0.1482, 0.6252], ["O", 0.4905, 0.541, 0.9648], ["O", 0.4834, 0.8465, 0.9294], ["O", 0.8591, 0.4441, 0.8638], ["O", 0.4395, 0.5294, 0.8102], ["O", 0.1627, 0.8365, 0.9692], ["Nb", 0.8076, 0.986, 0.7766], ["Al", 0.5146, 0.1785, 0.9491], ["O", 0.5082, 0.5276, 0.5848], ["Nb", 0.8331, 0.2375, 0.7465], ["O", 0.1086, 0.6202, 0.6287], ["Nb", 0.0899, 0.7734, 0.8316], ["O", 0.0442, 0.018, 0.9674], ["O", 0.7738, 0.8507, 0.7478], ["O", 0.7714, 0.8848, 0.862], ["O", 0.2523, 0.941, 0.8213], ["O", 0.6954, 0.0677, 0.7731], ["O", 0.8213, 0.3347, 0.8153], ["O", 0.8527, 0.6696, 0.5844], ["O", 0.1684, 0.0017, 0.9269], ["Nb", 0.6652, 0.9941, 0.6481], ["O", 0.2473, 0.225, 0.8216], ["Nb", 0.4927, 0.6744, 0.6048], ["O", 0.3578, 0.1706, 0.9697], ["O", 0.5861, 0.3625, 0.8743], ["O", 0.8401, 0.5917, 0.6419], ["O", 0.3132, 0.1108, 0.8666], ["Nb", 0.7852, 0.6812, 0.7402], ["O", 0.338, 0.3888, 0.8672], ["Nb", 0.215, 0.0321, 0.6097], ["O", 0.6921, 0.5166, 0.8217], ["O", 0.568, 0.7883, 0.6361], ["O", 0.8148, 0.1738, 0.9652], ["O", 0.513, 0.2133, 0.8243], ["O", 0.3337, 0.6652, 0.583], ["O", 0.3234, 0.6629, 0.9687], ["Nb", 0.1915, 0.4149, 0.8873], ["O", 0.6404, 0.82, 0.5821], ["Al", 0.3291, 0.1217, 0.8303], ["Al", 0.8286, 0.886, 0.8289], ["O", 0.1588, 0.8452, 0.5841], ["O", 0.8541, 0.1589, 0.5823], ["O", 0.8904, 0.2998, 0.7113], ["O", 0.0861, 0.7198, 0.8685], ["O", 0.2298, 0.2783, 0.9111], ["O", 0.8942, 0.8686, 0.9225], ["O", 0.7053, 0.7866, 0.803], ["O", 0.8608, 0.6975, 0.9678], ["O", 0.6475, 0.1615, 0.9282], ["O", 0.643, 0.306, 0.5846], ["Nb", 0.7514, 0.827, 0.8979], ["O", 0.3908, 0.0879, 0.6249], ["O", 0.5796, 0.6769, 0.911], ["O", 0.8065, 0.1085, 0.6739], ["Nb", 0.9764, 0.1386, 0.609], ["O", 0.6835, 0.1666, 0.8666], ["Al", 0.5474, 0.1454, 0.6035], ["Nb", 0.2196, 0.1763, 0.9431], ["O", 0.5462, 0.0171, 0.6743], ["O", 0.2721, 0.5548, 0.9145], ["O", 0.6955, 0.3489, 0.6774], ["O", 0.9491, 0.8203, 0.8313], ["O", 0.6661, 0.3312, 0.9671], ["O", 0.9435, 0.1474, 0.7549], ["O", 0.949, 0.7195, 0.7534], ["Nb", 0.9178, 0.5889, 0.8889], ["O", 0.8013, 0.6657, 0.8863], ["O", 0.5098, 0.0265, 0.9679], ["O", 0.9147, 0.407, 0.7653], ["O", 0.1532, 0.3447, 0.5828], ["O", 0.7761, 0.6236, 0.702], ["Nb", 0.0197, 0.8197, 0.9438], ["O", 0.4923, 0.9979, 0.582], ["O", 0.0136, 0.0151, 0.5826], ["O", 0.9929, 0.2775, 0.8891], ["Al", 0.9837, 0.4449, 0.798], ["O", 0.0115, 0.5191, 0.5839], ["Nb", 0.977, 0.6779, 0.6138], ["O", 0.1934, 0.4928, 0.854], ["Al", 0.6446, 0.9994, 0.9447], ["O", 0.6546, 0.8594, 0.9655], ["O", 0.9042, 0.0446, 0.8098], ["Al", 0.825, 0.3426, 0.9497], ["O", 0.6392, 0.1548, 0.7279], ["Nb", 0.6925, 0.3569, 0.836], ["Nb", 0.4364, 0.6652, 0.9388], ["O", 0.4282, 0.2325, 0.9245], ["O", 0.1831, 0.3052, 0.9668], ["Nb", 0.7002, 0.1904, 0.6924], ["O", 0.8555, 0.398, 0.9151], ["O", 0.9725, 0.4775, 0.9673], ["O", 0.1241, 0.4037, 0.8024], ["O", 0.0235, 0.6827, 0.9222], ["Al", 0.6218, 0.5964, 0.7989], ["Nb", 0.2631, 0.4059, 0.8243], ["Nb", 0.4056, 0.2726, 0.8866], ["O", 0.8426, 0.0004, 0.63], ["Al", 0.7781, 0.5331, 0.6741], ["O", 0.324, 0.5362, 0.6259], ["Nb", 0.7856, 0.2026, 0.8956], ["Nb", 0.1446, 0.4856, 0.6106], ["O", 0.0183, 0.3177, 0.6282], ["O", 0.3212, 0.1589, 0.5806], ["O", 0.6454, 0.5599, 0.7656], ["O", 0.0536, 0.6233, 0.8093], ["O", 0.6655, 0.1263, 0.6255], ["O", 0.0618, 0.8575, 0.6289]]}, "structure_after_r2scan": {"lattice_angstrom": [[9.228, 5.328, 0.0], [-9.228, 5.328, 0.0], [0.0, 0.0, 49.826]], "sites_fractional": [["Si", 0.9985, 0.4999, 0.5505], ["Si", 0.1668, 0.8361, 0.5507], ["Si", 0.0004, 0.0, 0.5492], ["Si", 0.164, 0.3339, 0.5495], ["Si", 0.3323, 0.6668, 0.5489], ["Si", 0.3302, 0.1652, 0.5481], ["Si", 0.5011, 0.5001, 0.5504], ["Si", 0.6633, 0.8311, 0.5492], ["Si", 0.4979, 0.9977, 0.5494], ["Si", 0.6613, 0.3252, 0.5522], ["Si", 0.8356, 0.6655, 0.5511], ["Si", 0.8341, 0.1645, 0.5495], ["C", 0.1656, 0.6675, 0.538], ["C", 0.3319, 0.9989, 0.5366], ["C", 0.1646, 0.1681, 0.5367], ["C", 0.3336, 0.4996, 0.5376], ["C", 0.4979, 0.8316, 0.5367], ["C", 0.4998, 0.3335, 0.5381], ["C", 0.6686, 0.6657, 0.538], ["C", 0.8317, 0.9968, 0.5373], ["C", 0.667, 0.1646, 0.5376], ["C", 0.8295, 0.4959, 0.5389], ["C", 0.9995, 0.8326, 0.5376], ["C", 0.9985, 0.3344, 0.5372], ["Si", 0.1665, 0.6671, 0.4997], ["Si", 0.3327, 0.9992, 0.4993], ["Si", 0.1661, 0.1671, 0.4992], ["Si", 0.3334, 0.4996, 0.4995], ["Si", 0.4995, 0.8331, 0.4992], ["Si", 0.5005, 0.3338, 0.4998], ["Si", 0.6674, 0.6663, 0.4998], ["Si", 0.8328, 0.9991, 0.4994], ["Si", 0.667, 0.1667, 0.4998], ["Si", 0.8321, 0.4986, 0.5003], ["Si", 0.9998, 0.8331, 0.4997], ["Si", 0.9994, 0.3337, 0.4995], ["C", 0.1667, 0.5, 0.4869], ["C", 0.3333, 0.8333, 0.4869], ["C", 0.1667, 1.0, 0.4869], ["C", 0.3333, 0.3333, 0.4869], ["C", 0.5, 0.6667, 0.4869], ["C", 0.5, 0.1667, 0.4869], ["C", 0.6667, 0.5, 0.4869], ["C", 0.8333, 0.8333, 0.4869], ["C", 0.6667, 1.0, 0.4869], ["C", 0.8333, 0.3333, 0.4869], ["C", 0.0, 0.6667, 0.4869], ["C", 0.0, 0.1667, 0.4869], ["Si", 0.1667, 0.5, 0.4489], ["Si", 0.3333, 0.8333, 0.4489], ["Si", 0.1667, 1.0, 0.4489], ["Si", 0.3333, 0.3333, 0.4489], ["Si", 0.5, 0.6667, 0.4489], ["Si", 0.5, 0.1667, 0.4489], ["Si", 0.6667, 0.5, 0.4489], ["Si", 0.8333, 0.8333, 0.4489], ["Si", 0.6667, 1.0, 0.4489], ["Si", 0.8333, 0.3333, 0.4489], ["Si", 0.0, 0.6667, 0.4489], ["Si", 0.0, 0.1667, 0.4489], ["C", 0.1667, 0.6667, 0.4363], ["C", 0.3333, 0.0, 0.4363], ["C", 0.1667, 0.1667, 0.4363], ["C", 0.3333, 0.5, 0.4363], ["C", 0.5, 0.8333, 0.4363], ["C", 0.5, 0.3333, 0.4363], ["C", 0.6667, 0.6667, 0.4363], ["C", 0.8333, 0.0, 0.4363], ["C", 0.6667, 0.1667, 0.4363], ["C", 0.8333, 0.5, 0.4363], ["C", 0.0, 0.8333, 0.4363], ["C", 0.0, 0.3333, 0.4363], ["Si", 0.1667, 0.6667, 0.3984], ["Si", 0.3333, 0.0, 0.3984], ["Si", 0.1667, 0.1667, 0.3984], ["Si", 0.3333, 0.5, 0.3984], ["Si", 0.5, 0.8333, 0.3984], ["Si", 0.5, 0.3333, 0.3984], ["Si", 0.6667, 0.6667, 0.3984], ["Si", 0.8333, 0.0, 0.3984], ["Si", 0.6667, 0.1667, 0.3984], ["Si", 0.8333, 0.5, 0.3984], ["Si", 0.0, 0.8333, 0.3984], ["Si", 0.0, 0.3333, 0.3984], ["C", 1.0, 0.5, 0.3859], ["C", 0.1667, 0.8333, 0.3859], ["C", 0.0, 0.0, 0.3859], ["C", 0.1667, 0.3333, 0.3859], ["C", 0.3333, 0.6667, 0.3859], ["C", 0.3333, 0.1667, 0.3859], ["C", 0.5, 0.5, 0.3859], ["C", 0.6667, 0.8333, 0.3859], ["C", 0.5, 1.0, 0.3859], ["C", 0.6667, 0.3333, 0.3859], ["C", 0.8333, 0.6667, 0.3859], ["C", 0.8333, 0.1667, 0.3859], ["Si", 1.0, 0.5, 0.3479], ["Si", 0.1667, 0.8333, 0.3479], ["Si", 0.0, 0.0, 0.3479], ["Si", 0.1667, 0.3333, 0.3479], ["Si", 0.3333, 0.6667, 0.3479], ["Si", 0.3333, 0.1667, 0.3479], ["Si", 0.5, 0.5, 0.3479], ["Si", 0.6667, 0.8333, 0.3479], ["Si", 0.5, 1.0, 0.3479], ["Si", 0.6667, 0.3333, 0.3479], ["Si", 0.8333, 0.6667, 0.3479], ["Si", 0.8333, 0.1667, 0.3479], ["C", 0.1667, 0.6667, 0.3352], ["C", 0.3333, 0.0, 0.3352], ["C", 0.1667, 0.1667, 0.3352], ["C", 0.3333, 0.5, 0.3352], ["C", 0.5, 0.8333, 0.3352], ["C", 0.5, 0.3333, 0.3352], ["C", 0.6667, 0.6667, 0.3352], ["C", 0.8333, 0.0, 0.3352], ["C", 0.6667, 0.1667, 0.3352], ["C", 0.8333, 0.5, 0.3352], ["C", 0.0, 0.8333, 0.3352], ["C", 0.0, 0.3333, 0.3352], ["H", 0.1667, 0.6667, 0.3137], ["H", 0.3333, 0.0, 0.3137], ["H", 0.1667, 0.1667, 0.3137], ["H", 0.3333, 0.5, 0.3137], ["H", 0.5, 0.8333, 0.3137], ["H", 0.5, 0.3333, 0.3137], ["H", 0.6667, 0.6667, 0.3137], ["H", 0.8333, 0.0, 0.3137], ["H", 0.6667, 0.1667, 0.3137], ["H", 0.8333, 0.5, 0.3137], ["H", 0.0, 0.8333, 0.3137], ["H", 0.0, 0.3333, 0.3137], ["Si", 0.9998, 0.4992, 0.0001], ["Si", 0.1669, 0.8324, 0.0017], ["Si", 0.0063, 0.0016, 1.0], ["Si", 0.1694, 0.3288, 0.9994], ["Si", 0.329, 0.6637, 0.0009], ["Si", 0.3377, 0.1669, 0.0032], ["Si", 0.4979, 0.5082, 0.9972], ["Si", 0.6659, 0.8379, 0.9978], ["Si", 0.5, 0.0003, 0.0009], ["Si", 0.6667, 0.3346, 0.0008], ["Si", 0.836, 0.6711, 0.0], ["Si", 0.8336, 0.1679, 0.999], ["C", 0.1648, 0.6652, 0.0132], ["C", 0.3347, 0.999, 0.0137], ["C", 0.1696, 0.1658, 0.0136], ["C", 0.3317, 0.4983, 0.0125], ["C", 0.4988, 0.8329, 0.0123], ["C", 0.5024, 0.3402, 0.0118], ["C", 0.667, 0.6705, 0.0108], ["C", 0.836, 0.0017, 0.0108], ["C", 0.6675, 0.1677, 0.013], ["C", 0.8328, 0.5015, 0.0125], ["C", 0.0011, 0.8349, 0.0135], ["C", 0.0023, 0.3318, 0.0118], ["Si", 0.166, 0.6659, 0.0508], ["Si", 0.3335, 0.9993, 0.0512], ["Si", 0.1667, 0.1664, 0.051], ["Si", 0.333, 0.4992, 0.0503], ["Si", 0.4999, 0.8331, 0.0503], ["Si", 0.5009, 0.3359, 0.0504], ["Si", 0.6662, 0.6673, 0.0496], ["Si", 0.8337, 0.0001, 0.0497], ["Si", 0.6671, 0.1668, 0.0506], ["Si", 0.833, 0.5002, 0.0504], ["Si", 0.9999, 0.8336, 0.0509], ["Si", 0.0006, 0.3328, 0.0501], ["C", 0.1667, 0.5, 0.0631], ["C", 0.3333, 0.8333, 0.0631], ["C", 0.1667, 1.0, 0.0631], ["C", 0.3333, 0.3333, 0.0631], ["C", 0.5, 0.6667, 0.0631], ["C", 0.5, 0.1667, 0.0631], ["C", 0.6667, 0.5, 0.0631], ["C", 0.8333, 0.8333, 0.0631], ["C", 0.6667, 1.0, 0.0631], ["C", 0.8333, 0.3333, 0.0631], ["C", 0.0, 0.6667, 0.0631], ["C", 0.0, 0.1667, 0.0631], ["Si", 0.1667, 0.5, 0.1011], ["Si", 0.3333, 0.8333, 0.1011], ["Si", 0.1667, 1.0, 0.1011], ["Si", 0.3333, 0.3333, 0.1011], ["Si", 0.5, 0.6667, 0.1011], ["Si", 0.5, 0.1667, 0.1011], ["Si", 0.6667, 0.5, 0.1011], ["Si", 0.8333, 0.8333, 0.1011], ["Si", 0.6667, 1.0, 0.1011], ["Si", 0.8333, 0.3333, 0.1011], ["Si", 0.0, 0.6667, 0.1011], ["Si", 0.0, 0.1667, 0.1011], ["C", 0.1667, 0.6667, 0.1137], ["C", 0.3333, 0.0, 0.1137], ["C", 0.1667, 0.1667, 0.1137], ["C", 0.3333, 0.5, 0.1137], ["C", 0.5, 0.8333, 0.1137], ["C", 0.5, 0.3333, 0.1137], ["C", 0.6667, 0.6667, 0.1137], ["C", 0.8333, 0.0, 0.1137], ["C", 0.6667, 0.1667, 0.1137], ["C", 0.8333, 0.5, 0.1137], ["C", 0.0, 0.8333, 0.1137], ["C", 0.0, 0.3333, 0.1137], ["Si", 0.1667, 0.6667, 0.1516], ["Si", 0.3333, 0.0, 0.1516], ["Si", 0.1667, 0.1667, 0.1516], ["Si", 0.3333, 0.5, 0.1516], ["Si", 0.5, 0.8333, 0.1516], ["Si", 0.5, 0.3333, 0.1516], ["Si", 0.6667, 0.6667, 0.1516], ["Si", 0.8333, 0.0, 0.1516], ["Si", 0.6667, 0.1667, 0.1516], ["Si", 0.8333, 0.5, 0.1516], ["Si", 0.0, 0.8333, 0.1516], ["Si", 0.0, 0.3333, 0.1516], ["C", 1.0, 0.5, 0.1641], ["C", 0.1667, 0.8333, 0.1641], ["C", 0.0, 0.0, 0.1641], ["C", 0.1667, 0.3333, 0.1641], ["C", 0.3333, 0.6667, 0.1641], ["C", 0.3333, 0.1667, 0.1641], ["C", 0.5, 0.5, 0.1641], ["C", 0.6667, 0.8333, 0.1641], ["C", 0.5, 1.0, 0.1641], ["C", 0.6667, 0.3333, 0.1641], ["C", 0.8333, 0.6667, 0.1641], ["C", 0.8333, 0.1667, 0.1641], ["Si", 1.0, 0.5, 0.2021], ["Si", 0.1667, 0.8333, 0.2021], ["Si", 0.0, 0.0, 0.2021], ["Si", 0.1667, 0.3333, 0.2021], ["Si", 0.3333, 0.6667, 0.2021], ["Si", 0.3333, 0.1667, 0.2021], ["Si", 0.5, 0.5, 0.2021], ["Si", 0.6667, 0.8333, 0.2021], ["Si", 0.5, 1.0, 0.2021], ["Si", 0.6667, 0.3333, 0.2021], ["Si", 0.8333, 0.6667, 0.2021], ["Si", 0.8333, 0.1667, 0.2021], ["C", 0.1667, 0.6667, 0.2148], ["C", 0.3333, 0.0, 0.2148], ["C", 0.1667, 0.1667, 0.2148], ["C", 0.3333, 0.5, 0.2148], ["C", 0.5, 0.8333, 0.2148], ["C", 0.5, 0.3333, 0.2148], ["C", 0.6667, 0.6667, 0.2148], ["C", 0.8333, 0.0, 0.2148], ["C", 0.6667, 0.1667, 0.2148], ["C", 0.8333, 0.5, 0.2148], ["C", 0.0, 0.8333, 0.2148], ["C", 0.0, 0.3333, 0.2148], ["H", 0.1667, 0.6667, 0.2363], ["H", 0.3333, 0.0, 0.2363], ["H", 0.1667, 0.1667, 0.2363], ["H", 0.3333, 0.5, 0.2363], ["H", 0.5, 0.8333, 0.2363], ["H", 0.5, 0.3333, 0.2363], ["H", 0.6667, 0.6667, 0.2363], ["H", 0.8333, 0.0, 0.2363], ["H", 0.6667, 0.1667, 0.2363], ["H", 0.8333, 0.5, 0.2363], ["H", 0.0, 0.8333, 0.2363], ["H", 0.0, 0.3333, 0.2363], ["O", 0.7374, 0.9855, 0.9114], ["O", 0.1504, 0.1458, 0.6245], ["O", 0.4847, 0.5276, 0.9647], ["O", 0.4659, 0.817, 0.9284], ["O", 0.8115, 0.3677, 0.8707], ["O", 0.4193, 0.4528, 0.809], ["O", 0.162, 0.8286, 0.9691], ["Nb", 0.7856, 0.9117, 0.7779], ["Al", 0.5129, 0.1682, 0.949], ["O", 0.5064, 0.5179, 0.5839], ["Nb", 0.8165, 0.1676, 0.749], ["O", 0.1206, 0.6259, 0.6273], ["Nb", 0.0695, 0.7006, 0.8315], ["O", 0.0377, 0.0078, 0.967], ["O", 0.7536, 0.7814, 0.7485], ["O", 0.7534, 0.8297, 0.8623], ["O", 0.2328, 0.8677, 0.8217], ["O", 0.6726, 0.993, 0.7735], ["O", 0.8104, 0.267, 0.8209], ["O", 0.8531, 0.6666, 0.5842], ["O", 0.1694, 0.9878, 0.9276], ["Nb", 0.6657, 0.9756, 0.647], ["O", 0.2306, 0.1512, 0.821], ["Nb", 0.4908, 0.6621, 0.6039], ["O", 0.3573, 0.1641, 0.9699], ["O", 0.5418, 0.3013, 0.8716], ["O", 0.8445, 0.573, 0.6412], ["O", 0.2854, 0.039, 0.8675], ["Nb", 0.7681, 0.6148, 0.7403], ["O", 0.2918, 0.3105, 0.8654], ["Nb", 0.2138, 0.0278, 0.6094], ["O", 0.6741, 0.442, 0.8215], ["O", 0.5664, 0.7727, 0.6357], ["O", 0.8201, 0.1755, 0.9657], ["O", 0.4931, 0.1384, 0.8244], ["O", 0.3335, 0.6591, 0.5828], ["O", 0.3167, 0.6495, 0.9684], ["Nb", 0.1705, 0.3735, 0.8863], ["O", 0.6362, 0.8122, 0.5819], ["Al", 0.3095, 0.0478, 0.8314], ["Al", 0.8066, 0.8118, 0.8299], ["O", 0.1599, 0.8427, 0.5838], ["O", 0.8528, 0.1562, 0.582], ["O", 0.8943, 0.2385, 0.7151], ["O", 0.0626, 0.642, 0.8678], ["O", 0.2121, 0.244, 0.9109], ["O", 0.8993, 0.8508, 0.9194], ["O", 0.6853, 0.7113, 0.8037], ["O", 0.8579, 0.6909, 0.9674], ["O", 0.6244, 0.1295, 0.926], ["O", 0.6411, 0.2986, 0.5845], ["Nb", 0.7411, 0.811, 0.8992], ["O", 0.3899, 0.0815, 0.6245], ["O", 0.577, 0.6566, 0.9135], ["O", 0.8147, 0.0845, 0.6725], ["Nb", 0.976, 0.1354, 0.6082], ["O", 0.6464, 0.1051, 0.8676], ["Al", 0.548, 0.1375, 0.6034], ["Nb", 0.2123, 0.1613, 0.9446], ["O", 0.5546, 0.9951, 0.6753], ["O", 0.2656, 0.5213, 0.9125], ["O", 0.7287, 0.3256, 0.6777], ["O", 0.9258, 0.7441, 0.8317], ["O", 0.666, 0.3211, 0.9667], ["O", 0.9253, 0.0743, 0.7575], ["O", 0.934, 0.654, 0.7526], ["Nb", 0.9011, 0.5463, 0.8918], ["O", 0.7862, 0.6188, 0.8883], ["O", 0.5057, 0.0151, 0.9676], ["O", 0.8868, 0.3315, 0.769], ["O", 0.1517, 0.3399, 0.5825], ["O", 0.7643, 0.5793, 0.7016], ["Nb", 0.0179, 0.8047, 0.9435], ["O", 0.4918, 0.993, 0.5815], ["O", 0.0131, 0.0125, 0.5822], ["O", 0.972, 0.246, 0.8898], ["Al", 0.9637, 0.3696, 0.8011], ["O", 0.01, 0.513, 0.5837], ["Nb", 0.9788, 0.6727, 0.613], ["O", 0.1818, 0.4433, 0.8522], ["Al", 0.6224, 0.9718, 0.9432], ["O", 0.6542, 0.8548, 0.9653], ["O", 0.8824, 0.9708, 0.811], ["Al", 0.8359, 0.3408, 0.9528], ["O", 0.6367, 0.1097, 0.7285], ["Nb", 0.666, 0.2825, 0.8379], ["Nb", 0.4193, 0.6355, 0.9383], ["O", 0.4216, 0.216, 0.9246], ["O", 0.1807, 0.2979, 0.9668], ["Nb", 0.7143, 0.16, 0.6935], ["O", 0.8454, 0.3762, 0.9185], ["O", 0.9817, 0.4841, 0.968], ["O", 0.1007, 0.3238, 0.8033], ["O", 0.0179, 0.6656, 0.9218], ["Al", 0.6037, 0.5213, 0.7987], ["Nb", 0.2455, 0.3312, 0.8242], ["Nb", 0.3681, 0.2063, 0.8866], ["O", 0.8412, 0.9889, 0.6278], ["Al", 0.7846, 0.5047, 0.6731], ["O", 0.3235, 0.5235, 0.6252], ["Nb", 0.763, 0.1853, 0.895], ["Nb", 0.1457, 0.4811, 0.6104], ["O", 0.0137, 0.3138, 0.6276], ["O", 0.3184, 0.154, 0.5804], ["O", 0.6295, 0.4875, 0.7654], ["O", 0.0365, 0.5525, 0.8091], ["O", 0.6607, 0.1095, 0.6256], ["O", 0.0563, 0.8522, 0.6282]]}, "definitions": "The barrier for holes is the channel's valence edge less the insulator's, and that for electrons is the insulator's conduction edge less the channel's. By our own rule, the glass's valence edge passes over one filled level for every 20 anions, which in oxides usually puts it 0.2 to 0.7 eV under the highest, and with nitrogen can put it further. Its conduction edge passes over up to as many empty levels that are spread over fewer than ten atoms.", "run_times": ["r²SCAN and HSE06 on the channel's crystal (8 atoms): 8 s on 16 vCPUs (Intel Xeon).", "melt, quench and vibrations of the glass with PET-MAD, 6 runs (96 atoms): 1,932 to 2,363 s each on 4 vCPUs (AMD EPYC).", "r²SCAN relaxation of the glass in the DFT code, 6 runs (96 atoms): 235 to 810 s each on 16 vCPUs (AMD EPYC, Intel Xeon).", "levels of the glass in the DFT code, once with HSE06 and twice with dielectric-dependent PBE0, 6 runs (96 atoms): 204 to 432 s each on 16 vCPUs (AMD EPYC, Intel Xeon).", "melt and quench of the insulator on the channel with PET-MAD, 10 runs (276 atoms): 1,043 to 2,283 s each on 16 vCPUs (AMD EPYC).", "r²SCAN relaxation of the stack in the DFT code, 10 runs (372 atoms): 255 to 457 s each on 16 vCPUs (AMD EPYC, Intel Xeon)."]}